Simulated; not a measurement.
{"formula": "Yb8Si11", "space_group": "Imm2", "property": "Bader charges", "method": {"name": "r²SCAN, with Bader's analysis of the density", "program": "our DFT code", "known_error": "In our tests on over 100 crystals, our DFT code's and VASP's mean charges of an element differed by 0.01 e in the median, and by about 0.3 e at most, in perchlorates, where our DFT code's match a calculation with all the electrons."}, "notes": ["Sites are numbered by element in the order of the structure's list, and are given only where an element's atoms differ by 0.05 e or more.", "A Bader charge is not an oxidation state: in a salt it's usually smaller, and in an alloy it also counts how the atoms share the space.", "Our own script averages the atoms' charges, and gives any maximum of the density on a bond between two like atoms of a non-metal or metalloid to those atoms.", "Electrons between the atoms, as in an electride, count as an atom's unless the density has a maximum there.", "The values leave out spin–orbit coupling.", "The remaining notes are on the crystal's structure and ground state.", "r²SCAN binds trivalent Yb too weakly, by about 0.6 eV for each Yb atom beyond its usual error, and divalent YbCl₂ by 0.4, in our tests against measurement. It also puts Yb's filled 4f levels too high, which narrows the gap of a compound of divalent Yb or closes it."], "caution": "The crystal's structure or ground state is in some doubt; see the notes after the results.", "structure": {"cell": {"a": 4.221, "b": 7.697, "c": 23.888}, "sites": [["Yb", "2a", 0, 0, 0], ["Yb", "2a", 0, 0, 0.2723], ["Yb", "2b", 0, 0.5, 0.0038], ["Yb", "2b", 0, 0.5, 0.2759], ["Yb", "4d", 0, 0.2501, 0.871], ["Yb", "4d", 0, 0.2566, 0.1447], ["Si", "2a", 0, 0, 0.3987], ["Si", "2a", 0, 0, 0.5917], ["Si", "2a", 0, 0, 0.6897], ["Si", "2b", 0, 0.5, 0.4015], ["Si", "2b", 0, 0.5, 0.6795], ["Si", "4d", 0, 0.2474, 0.4593], ["Si", "4d", 0, 0.255, 0.7451], ["Si", "4d", 0, 0.2923, 0.5583]], "relaxed_in": "r²SCAN", "starting_structure": "a calculated one from the Materials Project"}, "values": {"mean_charges_e": {"Yb": 1.33, "Si": -0.97}, "charges_of_unlike_sites_e": {"Yb1": 1.37, "Yb2": 1.3, "Yb3": 1.39, "Yb4": 1.29, "Yb5": 1.29, "Yb6": 1.37, "Si1": -1.14, "Si2": -0.86, "Si3": -1.0, "Si4": -1.16, "Si5": -0.87, "Si6": -0.94, "Si7": -1.19, "Si8": -0.69}, "mean_basin_volumes_Å3": {"Yb": 16.6, "Si": 23.2}}, "ground_state": {"method": "r²SCAN", "program": "our DFT code", "energy_above_hull_meV_per_atom": 5, "magnetic_order": "none"}, "notes_on_the_results": {"notes": ["The remaining notes are on the crystal's structure and ground state.", "Spin–orbit coupling takes the ground state's density of states at the Fermi level from 0.78 to 2.35 per eV per atom. So large a change may come from a sharp peak, and is then unreliable."]}, "run_times": {"this_property": ["Our DFT code, r²SCAN single point with Bader charges (19 atoms, 288 k-points): 2.0 min on 16 vCPUs (AMD EPYC)."]}}